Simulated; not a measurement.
{"formula": "Am(CN2)Cl", "space_group": "P2_1/m", "property": "orbital make-up of the electronic states", "method": {"name": "r²SCAN, with Löwdin's projections of the states", "program": "our DFT code", "known_error": "In our tests on 61 crystals, our DFT code and VASP agreed within 0.05 eV on a centre and 1 point on a share nine times in ten, but another choice of orbitals often changes a share by 10 to 60% of itself, and typically moves a centre by 0.1 eV, or by 0.3 for an early metal's d and 0.7 for a metal's p."}, "notes": ["Our DFT code projects the states on free atoms' orbitals, made orthogonal by Löwdin's method, and our own script averages over energy, so counts and shares are approximate.", "A shell's centre is the mean energy of the middle 80% of its filled states, over all its element's atoms, and its marks are the means around their 10% and 90% points. Its count includes its share of the bonds, so a formally empty shell has one too.", "What a shell has below the lowest energy that is counted, as in the 2s bands of N, O and F, is left out, so its count can be short.", "Energies are from the valence-band top, and states are counted down to −12 eV. A shell may have gaps between its marks, so its centre is a mean and needn't be a level. Weight in a distant band can pull a mark far out, and the centre too.", "In reality the 5f states of Am are much changed by spin–orbit coupling and by correlation, which are left out, so their figures are only a rough guide.", "The shares of the highest filled and the lowest empty state are means over any states that are degenerate with them. Those within 0.3 eV can differ, since a flatter band nearby can outweigh that state.", "The rest of the states lies in shells that aren't named, such as most elements' outer s, or in no orbital, as between the atoms. Most metals' empty p shells aren't projected on, so their neighbours' counts and shares take in part of that weight.", "The d shell of Am is wide enough to take in part of the neighbours' states, so its weight in the filled states can be too high.", "The remaining notes are on the crystal's structure and ground state.", "Nearly all the compounds of Am from which the hull is built are copies of like elements' compounds, so a missing competing phase is likelier than usual.", "A partly filled 5f shell has several states in r²SCAN, and a calculation can end in one that is up to 0.1 eV per atom above the lowest, with another gap and another ranking of the magnetic orders. In our tests against measurement, r²SCAN bound trivalent americium too weakly, by about 0.8 eV for each Am atom, and tetravalent by 0.4. So it can make americium divalent where it really isn't.", "The ground state's moments on americium are the spins alone, without the orbital moments that spin–orbit coupling brings. In trivalent americium, the usual kind, the orbital moment cancels the spin, so americium may really have no moment.", "r²SCAN puts the filled 5f levels of americium too high and the empty ones too low, so the real gap may be much wider than r²SCAN's, as it was by 1.5 to 2 eV in our tests of three dioxides.", "r²SCAN can choose the wrong magnetic order, or give one to a crystal that really has none."], "values": {"filled_shells": {"Am 6d": {"electrons_per_atom": 1.3, "centre_eV": -4.39, "lower_mark_eV": -6.9, "upper_mark_eV": -1.7}, "Am 5f": {"electrons_per_atom": 6.3, "centre_eV": -0.89, "lower_mark_eV": -2.0, "upper_mark_eV": -0.4}, "C 2p": {"electrons_per_atom": 1.9, "centre_eV": -5.63, "lower_mark_eV": -6.5, "upper_mark_eV": -3.9}, "N 2p": {"electrons_per_atom": 3.8, "centre_eV": -4.05, "lower_mark_eV": -6.8, "upper_mark_eV": -1.3}, "Cl 3p": {"electrons_per_atom": 5.4, "centre_eV": -3.23, "lower_mark_eV": -4.7, "upper_mark_eV": -2.0}}, "shares_within_0.3_eV_of_the_valence_band_top_percent": {"Am 5f": 72, "N 2p": 20, "Cl 3p": 3, "Am 6d": 2, "the rest": 2}, "shares_within_0.3_eV_of_the_conduction_band_bottom_percent": {"Am 5f": 85, "N 2p": 9, "Am 6d": 2, "Cl 3p": 2, "C 2p": 1, "the rest": 2}, "shares_of_the_highest_filled_state_percent": {"Am 5f": 54, "N 2p": 41, "Am 6d": 3, "Cl 3p": 1, "the rest": 2}, "shares_of_the_lowest_empty_state_percent": {"Am 5f": 92, "N 2p": 3, "Cl 3p": 2, "Am 6d": 1, "the rest": 2}, "other_spins_edge_below_the_valence_band_top_eV": 1.08, "other_spins_edge_above_the_conduction_band_bottom_eV": 2.66, "top_and_bottom_have_opposite_spins": false}, "structure": {"cell": {"a": 5.256, "b": 3.92, "c": 7.464, "beta": 101.51}, "sites": [["Am", "2e", 0.1731, 0.25, 0.2347], ["C", "2e", 0.3544, 0.25, 0.858], ["N", "2e", 0.1282, 0.25, 0.8824], ["N", "2e", 0.5777, 0.25, 0.8388], ["Cl", "2e", 0.7429, 0.25, 0.4564]], "relaxed_in": "r²SCAN", "starting_structure": "a guess, made by putting other elements into another crystal's structure, with its cell estimated from like compounds, by learned potentials and a fit to DFT's volumes"}, "ground_state": {"method": "r²SCAN", "program": "our DFT code", "energy_above_hull_meV_per_atom": 0, "magnetic_order": "ferromagnetic"}, "run_times": {"this_property": ["Our DFT code, r²SCAN single point with density of states (10 atoms, 192 k-points, 1,232-point k-mesh for the density of states, spin-polarised): 94 s on 16 vCPUs (Intel Xeon)."]}}